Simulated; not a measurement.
{"formula": "Li2BaSiO4", "space_group": "P6_3cm", "property": "infrared spectrum", "method": {"name": "r²SCAN, from the harmonic vibrations at Γ and the Born charges", "program": "dft", "known_error": "In our tests of r²SCAN on 200 measured infrared and Raman lines of 41 crystals, half of the frequencies were within 1.6% and nine in ten within 7%, soft ones worst, but no intensity was compared with a measurement."}, "notes": ["By symmetry, the optical modes are 24E2, seen in Raman spectra alone; 14A1 + 23E1, seen in both Raman and infrared spectra; and 9A2 + 9B1 + 15B2, seen in neither.", "Only a few kinds of bond are examined in naming a mode's motion, so it may also stretch others.", "The lines are at their harmonic, transverse frequencies. Stability away from Γ wasn't calculated. Intensities are areas, averaged over directions and for a mole of the formula as it's written. A relative one has the largest as 100, and is null where symmetry forbids the line. Brackets give the direction of the field that is absorbed. Only the main shares of the kinetic energy are given.", "The remaining notes are on the crystal's structure and ground state.", "The gap in r²SCAN is typically 20 to 30% too narrow, by our tests."], "values": {"infrared_active_lines": 37, "strongest_line_cm-1": 895, "its_intensity_km_per_mol": 1065, "total_intensity_km_per_mol": 4515, "highest_polar_longitudinal_frequency_cm-1": 988, "lines": [{"frequency_cm-1": 40, "symmetry": "E2", "relative_intensity": null, "raman_active": true, "kinetic_energy": "Ba 82%"}, {"frequency_cm-1": 53, "symmetry": "A1 (∥ c)", "relative_intensity": 0, "raman_active": true, "kinetic_energy": "Ba 96%"}, {"frequency_cm-1": 54, "symmetry": "B2", "relative_intensity": null, "raman_active": false, "kinetic_energy": "Ba 99%"}, {"frequency_cm-1": 58, "symmetry": "E1 (⊥ c)", "relative_intensity": 6, "raman_active": true, "kinetic_energy": "Ba 84%"}, {"frequency_cm-1": 62, "symmetry": "A2", "relative_intensity": null, "raman_active": false, "kinetic_energy": "O 82%", "motion": "turns SiO₄ groups"}, {"frequency_cm-1": 63, "symmetry": "E2", "relative_intensity": null, "raman_active": true, "kinetic_energy": "Ba 83%"}, {"frequency_cm-1": 82, "symmetry": "B1", "relative_intensity": null, "raman_active": false, "kinetic_energy": "O 77%", "motion": "turns SiO₄ groups"}, {"frequency_cm-1": 91, "symmetry": "E1 (⊥ c)", "relative_intensity": 2, "raman_active": true, "kinetic_energy": "Ba 85%"}, {"frequency_cm-1": 94, "symmetry": "E2", "relative_intensity": null, "raman_active": true, "kinetic_energy": "Ba 78%, O 15%"}, {"frequency_cm-1": 106, "symmetry": "A2", "relative_intensity": null, "raman_active": false, "kinetic_energy": "Ba 57%, O 35%"}, {"frequency_cm-1": 112, "symmetry": "E1 (⊥ c)", "relative_intensity": 12, "raman_active": true, "kinetic_energy": "Ba 45%, O 38%"}, {"frequency_cm-1": 121, "symmetry": "B2", "relative_intensity": null, "raman_active": false, "kinetic_energy": "Ba 92%"}, {"frequency_cm-1": 126, "symmetry": "E2", "relative_intensity": null, "raman_active": true, "kinetic_energy": "O 40%, Ba 37%, Si 16%"}, {"frequency_cm-1": 147, "symmetry": "B1", "relative_intensity": null, "raman_active": false, "kinetic_energy": "O 56%, Ba 42%"}, {"frequency_cm-1": 148, "symmetry": "A1 (∥ c)", "relative_intensity": 11, "raman_active": true, "kinetic_energy": "Ba 41%, O 37%, Si 16%"}, {"frequency_cm-1": 152, "symmetry": "E2", "relative_intensity": null, "raman_active": true, "kinetic_energy": "O 67%, Si 21%", "motion": "shifts SiO₄ groups"}, {"frequency_cm-1": 171, "symmetry": "B1", "relative_intensity": null, "raman_active": false, "kinetic_energy": "O 77%, Si 23%", "motion": "shifts SiO₄ groups"}, {"frequency_cm-1": 174, "symmetry": "E1 (⊥ c)", "relative_intensity": 0, "raman_active": true, "kinetic_energy": "O 68%, Si 23%", "motion": "shifts SiO₄ groups"}, {"frequency_cm-1": 175, "symmetry": "A2", "relative_intensity": null, "raman_active": false, "kinetic_energy": "O 63%, Ba 36%", "motion": "turns SiO₄ groups"}, {"frequency_cm-1": 177, "symmetry": "B1", "relative_intensity": null, "raman_active": false, "kinetic_energy": "O 50%, Ba 47%"}, {"frequency_cm-1": 195, "symmetry": "B2", "relative_intensity": null, "raman_active": false, "kinetic_energy": "O 48%, Si 33%, Li 17%", "motion": "shifts SiO₄ groups"}, {"frequency_cm-1": 197, "symmetry": "E1 (⊥ c)", "relative_intensity": 8, "raman_active": true, "kinetic_energy": "O 77%", "motion": "turns SiO₄ groups"}, {"frequency_cm-1": 201, "symmetry": "A2", "relative_intensity": null, "raman_active": false, "kinetic_energy": "O 79%, Si 18%", "motion": "shifts SiO₄ groups"}, {"frequency_cm-1": 207, "symmetry": "E1 (⊥ c)", "relative_intensity": 2, "raman_active": true, "kinetic_energy": "O 75%", "motion": "turns SiO₄ groups"}, {"frequency_cm-1": 208, "symmetry": "E2", "relative_intensity": null, "raman_active": true, "kinetic_energy": "O 75%", "motion": "turns SiO₄ groups"}, {"frequency_cm-1": 212, "symmetry": "B2", "relative_intensity": null, "raman_active": false, "kinetic_energy": "O 58%, Si 31%", "motion": "shifts SiO₄ groups"}, {"frequency_cm-1": 222, "symmetry": "A1 (∥ c)", "relative_intensity": 7, "raman_active": true, "kinetic_energy": "O 63%, Si 31%", "motion": "shifts SiO₄ groups"}, {"frequency_cm-1": 230, "symmetry": "E1 (⊥ c)", "relative_intensity": 0, "raman_active": true, "kinetic_energy": "O 67%, Si 22%"}, {"frequency_cm-1": 230, "symmetry": "E2", "relative_intensity": null, "raman_active": true, "kinetic_energy": "O 79%", "motion": "turns SiO₄ groups"}, {"frequency_cm-1": 236, "symmetry": "E2", "relative_intensity": null, "raman_active": true, "kinetic_energy": "O 62%, Si 29%", "motion": "shifts SiO₄ groups"}, {"frequency_cm-1": 250, "symmetry": "E1 (⊥ c)", "relative_intensity": 0, "raman_active": true, "kinetic_energy": "O 78%", "motion": "turns SiO₄ groups"}, {"frequency_cm-1": 253, "symmetry": "E2", "relative_intensity": null, "raman_active": true, "kinetic_energy": "O 95%", "motion": "turns SiO₄ groups"}, {"frequency_cm-1": 267, "symmetry": "A1 (∥ c)", "relative_intensity": 5, "raman_active": true, "kinetic_energy": "Li 77%, O 20%"}, {"frequency_cm-1": 284, "symmetry": "E1 (⊥ c)", "relative_intensity": 10, "raman_active": true, "kinetic_energy": "Li 66%, O 31%"}, {"frequency_cm-1": 293, "symmetry": "B2", "relative_intensity": null, "raman_active": false, "kinetic_energy": "Li 49%, O 42%"}, {"frequency_cm-1": 298, "symmetry": "E2", "relative_intensity": null, "raman_active": true, "kinetic_energy": "Li 73%, O 25%"}, {"frequency_cm-1": 303, "symmetry": "B2", "relative_intensity": null, "raman_active": false, "kinetic_energy": "O 61%, Li 38%", "motion": "turns SiO₄ groups"}, {"frequency_cm-1": 303, "symmetry": "A1 (∥ c)", "relative_intensity": 0, "raman_active": true, "kinetic_energy": "O 78%, Li 19%", "motion": "turns SiO₄ groups"}, {"frequency_cm-1": 337, "symmetry": "E2", "relative_intensity": null, "raman_active": true, "kinetic_energy": "O 57%, Li 41%"}, {"frequency_cm-1": 354, "symmetry": "E1 (⊥ c)", "relative_intensity": 9, "raman_active": true, "kinetic_energy": "O 64%, Li 34%", "motion": "bends SiO₄ groups"}, {"frequency_cm-1": 365, "symmetry": "E2", "relative_intensity": null, "raman_active": true, "kinetic_energy": "Li 60%, O 39%"}, {"frequency_cm-1": 372, "symmetry": "E1 (⊥ c)", "relative_intensity": 43, "raman_active": true, "kinetic_energy": "Li 68%, O 30%"}, {"frequency_cm-1": 383, "symmetry": "E2", "relative_intensity": null, "raman_active": true, "kinetic_energy": "O 84%", "motion": "bends SiO₄ groups"}, {"frequency_cm-1": 390, "symmetry": "E1 (⊥ c)", "relative_intensity": 0, "raman_active": true, "kinetic_energy": "O 92%", "motion": "bends SiO₄ groups"}, {"frequency_cm-1": 396, "symmetry": "E2", "relative_intensity": null, "raman_active": true, "kinetic_energy": "O 78%, Li 19%", "motion": "bends SiO₄ groups"}, {"frequency_cm-1": 400, "symmetry": "E1 (⊥ c)", "relative_intensity": 2, "raman_active": true, "kinetic_energy": "O 59%, Li 40%"}, {"frequency_cm-1": 408, "symmetry": "E2", "relative_intensity": null, "raman_active": true, "kinetic_energy": "O 46%, Li 45%"}, {"frequency_cm-1": 417, "symmetry": "B2", "relative_intensity": null, "raman_active": false, "kinetic_energy": "Li 73%, O 19%"}, {"frequency_cm-1": 429, "symmetry": "E1 (⊥ c)", "relative_intensity": 1, "raman_active": true, "kinetic_energy": "O 57%, Li 40%", "motion": "bends SiO₄ groups"}, {"frequency_cm-1": 443, "symmetry": "A1 (∥ c)", "relative_intensity": 20, "raman_active": true, "kinetic_energy": "Li 74%, O 24%"}, {"frequency_cm-1": 454, "symmetry": "A1 (∥ c)", "relative_intensity": 4, "raman_active": true, "kinetic_energy": "Li 85%"}, {"frequency_cm-1": 458, "symmetry": "A2", "relative_intensity": null, "raman_active": false, "kinetic_energy": "Li 65%, O 25%"}, {"frequency_cm-1": 458, "symmetry": "B1", "relative_intensity": null, "raman_active": false, "kinetic_energy": "Li 65%, O 25%"}, {"frequency_cm-1": 461, "symmetry": "B2", "relative_intensity": null, "raman_active": false, "kinetic_energy": "Li 83%"}, {"frequency_cm-1": 465, "symmetry": "E2", "relative_intensity": null, "raman_active": true, "kinetic_energy": "Li 58%, O 36%"}, {"frequency_cm-1": 468, "symmetry": "E1 (⊥ c)", "relative_intensity": 8, "raman_active": true, "kinetic_energy": "O 49%, Li 43%", "motion": "bends SiO₄ groups"}, {"frequency_cm-1": 482, "symmetry": "E2", "relative_intensity": null, "raman_active": true, "kinetic_energy": "O 47%, Li 43%"}, {"frequency_cm-1": 482, "symmetry": "E1 (⊥ c)", "relative_intensity": 3, "raman_active": true, "kinetic_energy": "O 50%, Li 40%"}, {"frequency_cm-1": 487, "symmetry": "B2", "relative_intensity": null, "raman_active": false, "kinetic_energy": "O 47%, Li 34%, Si 19%", "motion": "bends SiO₄ groups"}, {"frequency_cm-1": 493, "symmetry": "A1 (∥ c)", "relative_intensity": 0, "raman_active": true, "kinetic_energy": "Li 51%, O 30%, Si 19%"}, {"frequency_cm-1": 493, "symmetry": "A2", "relative_intensity": null, "raman_active": false, "kinetic_energy": "O 49%, Li 41%"}, {"frequency_cm-1": 495, "symmetry": "B1", "relative_intensity": null, "raman_active": false, "kinetic_energy": "O 48%, Li 41%"}, {"frequency_cm-1": 510, "symmetry": "E1 (⊥ c)", "relative_intensity": 20, "raman_active": true, "kinetic_energy": "O 52%, Li 29%, Si 19%", "motion": "bends SiO₄ groups"}, {"frequency_cm-1": 515, "symmetry": "E2", "relative_intensity": null, "raman_active": true, "kinetic_energy": "O 58%, Li 22%, Si 20%", "motion": "bends SiO₄ groups"}, {"frequency_cm-1": 538, "symmetry": "A1 (∥ c)", "relative_intensity": 0, "raman_active": true, "kinetic_energy": "O 71%, Si 16%", "motion": "bends SiO₄ groups"}, {"frequency_cm-1": 543, "symmetry": "E2", "relative_intensity": null, "raman_active": true, "kinetic_energy": "Li 60%, O 32%"}, {"frequency_cm-1": 548, "symmetry": "E1 (⊥ c)", "relative_intensity": 13, "raman_active": true, "kinetic_energy": "Li 60%, O 29%"}, {"frequency_cm-1": 550, "symmetry": "E1 (⊥ c)", "relative_intensity": 6, "raman_active": true, "kinetic_energy": "O 46%, Li 44%"}, {"frequency_cm-1": 561, "symmetry": "A1 (∥ c)", "relative_intensity": 29, "raman_active": true, "kinetic_energy": "Li 58%, O 33%"}, {"frequency_cm-1": 561, "symmetry": "B2", "relative_intensity": null, "raman_active": false, "kinetic_energy": "O 61%, Li 37%"}, {"frequency_cm-1": 563, "symmetry": "A2", "relative_intensity": null, "raman_active": false, "kinetic_energy": "Li 75%, O 20%"}, {"frequency_cm-1": 566, "symmetry": "E2", "relative_intensity": null, "raman_active": true, "kinetic_energy": "Li 49%, O 43%"}, {"frequency_cm-1": 568, "symmetry": "B1", "relative_intensity": null, "raman_active": false, "kinetic_energy": "Li 73%, O 21%"}, {"frequency_cm-1": 599, "symmetry": "B2", "relative_intensity": null, "raman_active": false, "kinetic_energy": "Li 50%, O 46%"}, {"frequency_cm-1": 627, "symmetry": "E1 (⊥ c)", "relative_intensity": 7, "raman_active": true, "kinetic_energy": "Li 72%, O 20%"}, {"frequency_cm-1": 638, "symmetry": "E2", "relative_intensity": null, "raman_active": true, "kinetic_energy": "Li 65%, O 28%"}, {"frequency_cm-1": 776, "symmetry": "A1 (∥ c)", "relative_intensity": 5, "raman_active": true, "kinetic_energy": "O 84%", "motion": "stretches Si–O"}, {"frequency_cm-1": 799, "symmetry": "B2", "relative_intensity": null, "raman_active": false, "kinetic_energy": "O 91%", "motion": "stretches Si–O"}, {"frequency_cm-1": 842, "symmetry": "A1 (∥ c)", "relative_intensity": 5, "raman_active": true, "kinetic_energy": "O 76%, Si 23%", "motion": "stretches Si–O"}, {"frequency_cm-1": 846, "symmetry": "B2", "relative_intensity": null, "raman_active": false, "kinetic_energy": "O 77%, Si 22%", "motion": "stretches Si–O"}, {"frequency_cm-1": 860, "symmetry": "B1", "relative_intensity": null, "raman_active": false, "kinetic_energy": "O 89%", "motion": "stretches Si–O symmetrically"}, {"frequency_cm-1": 863, "symmetry": "A1 (∥ c)", "relative_intensity": 2, "raman_active": true, "kinetic_energy": "O 84%", "motion": "stretches Si–O"}, {"frequency_cm-1": 864, "symmetry": "A2", "relative_intensity": null, "raman_active": false, "kinetic_energy": "O 93%", "motion": "stretches Si–O symmetrically"}, {"frequency_cm-1": 876, "symmetry": "B2", "relative_intensity": null, "raman_active": false, "kinetic_energy": "O 76%, Si 20%", "motion": "stretches Si–O"}, {"frequency_cm-1": 894, "symmetry": "B1", "relative_intensity": null, "raman_active": false, "kinetic_energy": "O 58%, Si 40%", "motion": "stretches Si–O antisymmetrically"}, {"frequency_cm-1": 895, "symmetry": "E1 (⊥ c)", "relative_intensity": 100, "raman_active": true, "kinetic_energy": "O 54%, Si 46%", "motion": "stretches Si–O antisymmetrically"}, {"frequency_cm-1": 900, "symmetry": "E2", "relative_intensity": null, "raman_active": true, "kinetic_energy": "O 53%, Si 46%", "motion": "stretches Si–O antisymmetrically"}, {"frequency_cm-1": 901, "symmetry": "A2", "relative_intensity": null, "raman_active": false, "kinetic_energy": "O 53%, Si 46%", "motion": "stretches Si–O antisymmetrically"}, {"frequency_cm-1": 909, "symmetry": "E1 (⊥ c)", "relative_intensity": 14, "raman_active": true, "kinetic_energy": "O 57%, Si 42%", "motion": "stretches Si–O antisymmetrically"}, {"frequency_cm-1": 914, "symmetry": "A1 (∥ c)", "relative_intensity": 58, "raman_active": true, "kinetic_energy": "O 59%, Si 39%", "motion": "stretches Si–O antisymmetrically"}, {"frequency_cm-1": 918, "symmetry": "E2", "relative_intensity": null, "raman_active": true, "kinetic_energy": "O 56%, Si 44%", "motion": "stretches Si–O antisymmetrically"}, {"frequency_cm-1": 928, "symmetry": "E2", "relative_intensity": null, "raman_active": true, "kinetic_energy": "O 58%, Si 42%", "motion": "stretches Si–O antisymmetrically"}, {"frequency_cm-1": 942, "symmetry": "E1 (⊥ c)", "relative_intensity": 12, "raman_active": true, "kinetic_energy": "O 56%, Si 43%", "motion": "stretches Si–O antisymmetrically"}, {"frequency_cm-1": 986, "symmetry": "B2", "relative_intensity": null, "raman_active": false, "kinetic_energy": "O 54%, Si 44%", "motion": "stretches Si–O antisymmetrically"}]}, "structure": {"cell": {"a": 8.101, "c": 10.581}, "sites": [["Li", "6c", 0.2262, 0, 0], ["Li", "6c", 0.2671, 0, 0.3615], ["Ba", "6c", 0.4265, 0, 0.6486], ["Si", "2a", 0, 0, 0.2327], ["Si", "4b", "1/3", "2/3", 0.4022], ["O", "2a", 0, 0, 0.391], ["O", "4b", "1/3", "2/3", 0.2481], ["O", "6c", 0.1926, 0, 0.1859], ["O", "12d", 0.2241, 0.4462, 0.9529]], "relaxed_in": "r²SCAN", "starting_structure": "a measured one from the Crystallography Open Database"}, "ground_state": {"method": "r²SCAN", "program": "dft", "energy_above_hull_meV_per_atom": 0, "magnetic_order": "none"}, "notes_on_the_results": {"notes": ["The Born charges, as means over directions and each element's atoms, are 1.01 for Li, 2.69 for Ba, 2.81 for Si and −1.88 for O. A line's dipole needn't follow from the mean Born charges, since their principal values run from −2.52 to −1.45 for O."]}, "run_times": {"this_property": ["r²SCAN DFPT Γ-point phonons, permittivity and Born charges with their ground state (48 atoms, 3×3×3 k-mesh, further k-points of its own for the field's response): 2.6 min on 16 vCPUs (Intel Xeon)."]}}